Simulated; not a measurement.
{"formula": "Nb4Ni2C", "space_group": "Fd-3m", "property": "orbital make-up of the electronic states", "method": {"name": "r²SCAN, with Löwdin's projections of the states", "program": "our DFT code", "known_error": "In our tests on 61 crystals, our DFT code and VASP agreed within 0.05 eV on a centre and 1 point on a share nine times in ten, but another choice of orbitals often changes a share by 10 to 60% of itself, and typically moves a centre by 0.1 eV, or by 0.3 for an early metal's d and 0.7 for a metal's p."}, "notes": ["Our DFT code projects the states on free atoms' orbitals, made orthogonal by Löwdin's method, and our own script averages over energy, so counts and shares are approximate.", "A shell's centre is the mean energy of the middle 80% of its filled states, over all its element's atoms, and its marks are the means around their 10% and 90% points. Its count includes its share of the bonds, so a formally empty shell has one too.", "Energies are from the Fermi level, and states are counted down to −12 eV, or −17 for Nb 4d and C 2p. A shell may have gaps between its marks, so its centre is a mean and needn't be a level. Weight in a distant band can pull a mark far out, and the centre too.", "Densities of states are of both spins, and are converged to about 5%, except beside narrow peaks and in dips. Those at the Fermi level are averaged over about 0.1 eV, so beside a steep edge they take in its tail.", "The rest of the states lies in shells that aren't named, such as most elements' outer s, or in no orbital, as between the atoms. Most metals' empty p shells aren't projected on, so their neighbours' counts and shares take in part of that weight."], "values": {"filled_shells": {"Nb 4d": {"electrons_per_atom": 4.2, "centre_eV": -2.38, "lower_mark_eV": -5.1, "upper_mark_eV": -0.3}, "Ni 3d": {"electrons_per_atom": 8.7, "centre_eV": -2.2, "lower_mark_eV": -3.5, "upper_mark_eV": -0.7}, "C 2p": {"electrons_per_atom": 3.2, "centre_eV": -4.07, "lower_mark_eV": -5.6, "upper_mark_eV": -2.3}}, "states_at_the_fermi_level_per_eV_per_atom": 1.04, "mean_states_per_eV_per_atom_in_ranges_from_the_fermi_level": {"−1.5 to 0 eV": 0.99, "−0.3 to 0 eV": 1.1, "0 to 0.3 eV": 0.71, "0 to 1.5 eV": 0.49}, "shares_at_the_fermi_level_percent": {"Nb 4d": 62, "Ni 3d": 28, "C 2p": 2, "the rest": 9}, "states_at_the_fermi_level_per_eV_per_atom_of_its_element": {"Nb 4d": 1.12, "Ni 3d": 1.01, "C 2p": 0.14}}, "structure": {"origin_choice": 2, "cell": {"a": 11.66}, "sites": [["Nb", "16c", 0, 0, 0], ["Nb", "48f", 0.4414, 0.125, 0.125], ["Ni", "32e", 0.2038, 0.2038, 0.2038], ["C", "16d", 0.5, 0.5, 0.5]], "relaxed_in": "r²SCAN", "starting_structure": "a calculated one from the Materials Project"}, "ground_state": {"method": "r²SCAN", "program": "our DFT code", "energy_above_hull_meV_per_atom": 0, "magnetic_order": "none"}, "notes_on_the_results": {"notes": ["Within 1.5 eV of the Fermi level the density of states, per eV and atom and averaged over about 0.1 eV, is highest (1.35) at −0.45 eV. It stays above half of that from −2.83 to +0.13 eV, which reaches beyond those 1.5 eV. Within 1.5 eV of the Fermi level it is lowest (0.26) at +0.55 eV."]}, "run_times": {"this_property": ["Our DFT code, r²SCAN single point with density of states (28 atoms, 6×6×6 k-mesh, 10×10×10 k-mesh for the density of states): 51 s on 16 vCPUs (AMD EPYC)."]}}